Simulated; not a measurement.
{"formula": "TiV3Ge2C2", "space_group": "P3m1", "property": "orbital make-up of the electronic states", "method": {"name": "r²SCAN, with Löwdin's projections of the states", "program": "our DFT code", "known_error": "In our tests on 61 crystals, our DFT code and VASP agreed within 0.05 eV on a centre and 1 point on a share nine times in ten, but another choice of orbitals often changes a share by 10 to 60% of itself, and typically moves a centre by 0.1 eV, or by 0.3 for an early metal's d and 0.7 for a metal's p."}, "notes": ["Our DFT code projects the states on free atoms' orbitals, made orthogonal by Löwdin's method, and our own script averages over energy, so counts and shares are approximate.", "A shell's centre is the mean energy of the middle 80% of its filled states, over all its element's atoms, and its marks are the means around their 10% and 90% points. Its count includes its share of the bonds, so a formally empty shell has one too.", "Energies are from the Fermi level, and states are counted down to −17 eV. A shell may have gaps between its marks, so its centre is a mean and needn't be a level. Weight in a distant band can pull a mark far out, and the centre too.", "Densities of states are of both spins, and are converged to about 5%, except beside narrow peaks and in dips. Those at the Fermi level are averaged over about 0.1 eV, so beside a steep edge they take in its tail.", "The rest of the states lies in shells that aren't named, such as most elements' outer s, or in no orbital, as between the atoms. Most metals' empty p shells aren't projected on, so their neighbours' counts and shares take in part of that weight."], "caution": "The crystal's structure or ground state is in some doubt; see the notes after the results.", "structure": {"cell": {"a": 3.02, "c": 12.25}, "sites": [["Ti", "1a", 0, 0, 0], ["V", "1a", 0, 0, 0.3283], ["V", "1b", "1/3", "2/3", 0.5013], ["V", "1b", "1/3", "2/3", 0.8165], ["Ge", "1a", 0, 0, 0.6586], ["Ge", "1b", "1/3", "2/3", 0.1693], ["C", "1c", "2/3", "1/3", 0.4145], ["C", "1c", "2/3", "1/3", 0.904]], "relaxed_in": "r²SCAN", "starting_structure": "a calculated one from the Open Quantum Materials Database"}, "values": {"filled_shells": {"Ti 3d": {"electrons_per_atom": 2.9, "centre_eV": -2.86, "lower_mark_eV": null, "upper_mark_eV": -0.5}, "V 3d": {"electrons_per_atom": 3.9, "centre_eV": -2.75, "lower_mark_eV": -6.7, "upper_mark_eV": -0.4}, "Ge 4s": {"electrons_per_atom": 1.5, "centre_eV": -9.07, "lower_mark_eV": -11.5, "upper_mark_eV": -4.9}, "Ge 4p": {"electrons_per_atom": 2.9, "centre_eV": -3.7, "lower_mark_eV": null, "upper_mark_eV": -1.5}, "C 2p": {"electrons_per_atom": 3.3, "centre_eV": -4.44, "lower_mark_eV": -5.9, "upper_mark_eV": -3.1}}, "states_at_the_fermi_level_per_eV_per_atom": 0.48, "mean_states_per_eV_per_atom_in_ranges_from_the_fermi_level": {"−1.5 to 0 eV": 0.42, "−0.3 to 0 eV": 0.41, "0 to 0.3 eV": 0.64, "0 to 1.5 eV": 0.84}, "shares_at_the_fermi_level_percent": {"V 3d": 68, "Ti 3d": 14, "Ge 4p": 10, "C 2p": 3, "Ge 4s": 2, "the rest": 2}, "states_at_the_fermi_level_per_eV_per_atom_of_its_element": {"Ti 3d": 0.54, "V 3d": 0.88, "Ge 4s": 0.031, "Ge 4p": 0.2, "C 2p": 0.065}}, "ground_state": {"method": "r²SCAN", "program": "our DFT code", "energy_above_hull_meV_per_atom": 5, "magnetic_order": "antiferromagnetic", "kind_of_order_is_decided_in_this_method": false}, "notes_on_the_results": {"notes": ["Part of Ti 3d lies far down, among the s bands, which pull its lower mark down to −7.5 eV, so that isn't given as a value.", "Part of Ge 4p lies far down, among the s bands, which pull its lower mark down to −8.2 eV, so that isn't given as a value.", "Within 1.5 eV of the Fermi level the density of states, per eV and atom and averaged over about 0.1 eV, is highest (1.33) at +1.30 eV. Within 1.5 eV of the Fermi level it is lowest (0.28) at −1.45 eV.", "The remaining notes are on the crystal's structure and ground state.", "The magnetic order is undecided, since the lowest states are too close to rank with confidence. DFT often gives a metal weak moments that the real one lacks, so this one's may not be real."]}, "run_times": {"this_property": ["Our DFT code, r²SCAN single point with density of states (16 atoms, 507 k-points, 1,875-point k-mesh for the density of states, spin-polarised): 77 s on 16 vCPUs (AMD EPYC)."]}}